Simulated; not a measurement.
{"formula": "Rb4Th2(P2Se6)3", "space_group": "P-1", "property": "relaxed structure and formation energy", "method": {"name": "r²SCAN+rVV10", "program": "our DFT code"}, "notes": ["The values with spin–orbit coupling rest on a further run, with no atom moved. All the others leave it out. In our tests on ThN and ThTe, the coupling raised the formation energy by 0.01 eV per atom in our DFT code, but by 0.06 and 0.03 in VASP.", "The hull is built from a list of measured and predicted phases of these elements, in the same method. Most of those were relaxed by a learned potential and then loosely by DFT, which in a few left the potential's cell as it was.", "In our tests the cohesive energies of Th to Cm missed by up to 1 eV per atom.", "A label such as Rb1 counts that element's sites, in the structure's order.", "The formation energy is relative to bcc Rb, fcc Th, black P (measured enthalpies usually start from red P or else from white P, which lies higher) and trigonal Se.", "Thorium has no stable isotope, so this crystal is radioactive.", "The gap in r²SCAN+rVV10 is typically 20 to 30% too narrow, by our tests."], "values": {"formation_energy_eV_per_atom": -0.901, "energy_above_hull_meV_per_atom": 0, "cohesive_energy_eV_per_atom": 3.77, "band_gap_eV": 1.79, "gap_is_direct": false, "least_direct_gap_eV": 1.83, "density_g_per_cm3": 4.64, "volume_Å3_per_atom": 28.76, "magnetic_order": "none", "formation_energy_with_spin_orbit_eV_per_atom": -0.899, "band_gap_with_spin_orbit_eV": 1.78, "least_direct_gap_with_spin_orbit_eV": 1.83, "dimensions_of_bonding": 3, "is_polar": false, "nearest_neighbours_Å": {"P–Se": 2.13, "Th–Se": 2.99, "Rb–Se": 3.37}, "neighbours": {"Rb1": "10 Se at 3.45 to 4.16 Å [2 more Se at 4.31 Å]", "Rb2": "10 Se at 3.43 to 4.09 Å [2 more Se at 4.62 to 4.64 Å]", "Rb3": "9 Se at 3.37 to 3.98 Å", "Rb4": "9 Se at 3.55 to 4.17 Å [1 more Se at 4.41 Å]", "Th1": "9 Se at 3.00 to 3.21 Å", "Th2": "9 Se at 2.99 to 3.28 Å", "P1, P2, P3, P4, P5 and P6": "3 Se at 2.13 to 2.27 Å and 1 P at 2.22 to 2.29 Å", "Se1, Se5 and Se18": "1 P at 2.25 to 2.27 Å, 2 Th at 3.12 to 3.28 Å and 1 Rb at 3.80 to 3.98 Å", "Se2, Se7, Se10, Se11, Se12 and Se16": "1 P at 2.17 to 2.21 Å, 1 Th at 3.00 to 3.21 Å and 2 Rb at 3.37 to 3.81 Å", "Se3": "1 P at 2.23 Å, 2 Th at 3.09 and 3.21 Å and 1 Rb at 3.50 Å", "Se4, Se8 and Se9": "1 P at 2.13 Å and 4 Rb at 3.40 to 4.16 Å", "Se6 and Se14": "1 P at 2.18 to 2.19 Å, 1 Th at 3.01 to 3.14 Å and 2 Rb (1 at 3.44 to 3.45 and 1 at 4.09 to 4.13 Å)", "Se13": "1 P at 2.19 Å, 1 Th at 2.99 Å and 2 Rb at 3.74 and 4.17 Å", "Se15": "1 P at 2.19 Å, 1 Th at 3.00 Å and 1 Rb at 3.41 Å", "Se17": "1 P at 2.14 Å and 3 Rb (1 at 3.39, 1 at 3.43 and 1 at 3.62 Å)"}, "shortest_distances_of_other_pairs_Å": {"Rb–P": 3.9}, "lowest_mixture_of_other_formulas": [{"formula": "Rb7Th2P6Se21", "space_group": "P-1", "share_of_atoms": 0.6, "formation_energy_eV_per_atom": -0.972, "structure_is_from": "the Materials Project"}, {"formula": "ThP2Se6", "space_group": "P4_2/m", "share_of_atoms": 0.3, "formation_energy_eV_per_atom": -0.774, "structure_is_by_analogy": true}, {"formula": "Rb2P3Se6", "space_group": "Pca2_1", "share_of_atoms": 0.092, "formation_energy_eV_per_atom": -0.598, "structure_is_from": "the Materials Project"}, {"formula": "P", "share_of_atoms": 0.008}], "energy_above_that_mixture_meV_per_atom": -31}, "measured": ["Measured at 223 K, in space group P1: a = 10.286 Å, b = 10.537 Å, c = 16.691 Å, α = 90.41°, β = 107.61° and γ = 92.06° (Piccoli et al., Inorganic Chemistry, 2000; COD 4321123). The relaxed volume is 0.2% larger. The relaxed crystal is more symmetric than the measured one: its cell's shape differs by strains of up to 0.2%, and its atoms are displaced by up to 0.13 Å.", "Measured on Rb2ThP3Se9 (P1): volume 28.71 Å³/atom (223 K, diffraction)."], "structure": {"cell": {"a": 10.3, "b": 10.546, "c": 16.693, "alpha": 90.4, "beta": 107.74, "gamma": 91.85}, "sites": [["Rb", "2i", 0.0239, 0.2521, 0.0321], ["Rb", "2i", 0.2585, 0.3186, 0.3705], ["Rb", "2i", 0.296, 0.8296, 0.6522], ["Rb", "2i", 0.4541, 0.7394, 0.9597], ["Th", "2i", 0.1948, 0.7755, 0.2784], ["Th", "2i", 0.2266, 0.2813, 0.6705], ["P", "2i", 0.0444, 0.9579, 0.7739], ["P", "2i", 0.0704, 0.5764, 0.4906], ["P", "2i", 0.2154, 0.085, 0.8512], ["P", "2i", 0.2739, 0.5695, 0.1218], ["P", "2i", 0.4599, 0.4948, 0.2152], ["P", "2i", 0.4911, 0.9285, 0.4466], ["Se", "2i", 0.0053, 0.9419, 0.351], ["Se", "2i", 0.0126, 0.2454, 0.4858], ["Se", "2i", 0.0313, 0.5647, 0.3518], ["Se", "2i", 0.0996, 0.7644, 0.7789], ["Se", "2i", 0.1105, 0.2711, 0.8271], ["Se", "2i", 0.1139, 0.0019, 0.1673], ["Se", "2i", 0.1237, 0.5171, 0.1871], ["Se", "2i", 0.2448, 0.4886, 0.0001], ["Se", "2i", 0.2734, 0.0296, 0.9793], ["Se", "2i", 0.2725, 0.5155, 0.5657], ["Se", "2i", 0.2945, 0.1129, 0.5379], ["Se", "2i", 0.2959, 0.7768, 0.1279], ["Se", "2i", 0.3574, 0.4507, 0.8195], ["Se", "2i", 0.3692, 0.7668, 0.4687], ["Se", "2i", 0.3741, 0.0831, 0.7886], ["Se", "2i", 0.3789, 0.0112, 0.3269], ["Se", "2i", 0.4181, 0.2947, 0.2186], ["Se", "2i", 0.468, 0.6175, 0.3277]], "relaxed_in": "r²SCAN+rVV10", "before_relaxation": {"source": "a measured one from the Crystallography Open Database", "space_group": "P1", "cell": {"a": 10.286, "b": 10.537, "c": 16.691, "alpha": 90.41, "beta": 107.61, "gamma": 92.06}, "sites": [["Rb", "1a", 0, 0, 0], ["Rb", "1a", 0.0263, 0.5016, 0.2797], ["Rb", "1a", 0.186, 0.4163, 0.5846], ["Rb", "1a", 0.2746, 0.9331, 0.6662], ["Rb", "1a", 0.434, 0.8461, 0.9731], ["Rb", "1a", 0.4815, 0.3636, 0.2586], ["Rb", "1a", 0.7051, 0.4197, 0.594], ["Rb", "1a", 0.7538, 0.9235, 0.6591], ["Th", "1a", 0.5063, 0.3915, 0.9569], ["Th", "1a", 0.5361, 0.896, 0.3477], ["Th", "1a", 0.9273, 0.4482, 0.9058], ["Th", "1a", 0.9576, 0.9532, 0.2966], ["P", "1a", 0.0095, 0.2409, 0.7486], ["P", "1a", 0.1929, 0.1669, 0.8422], ["P", "1a", 0.2226, 0.5991, 0.0749], ["P", "1a", 0.239, 0.7427, 0.1806], ["P", "1a", 0.2737, 0.1738, 0.4106], ["P", "1a", 0.4566, 0.1007, 0.504], ["P", "1a", 0.5181, 0.5886, 0.7755], ["P", "1a", 0.6629, 0.099, 0.1366], ["P", "1a", 0.6885, 0.7142, 0.8549], ["P", "1a", 0.7733, 0.6319, 0.4002], ["P", "1a", 0.8034, 0.2497, 0.1177], ["P", "1a", 0.9432, 0.7586, 0.4755], ["Se", "1a", 0.0013, 0.7024, 0.6047], ["Se", "1a", 0.0032, 0.1881, 0.1924], ["Se", "1a", 0.0268, 0.7847, 0.1636], ["Se", "1a", 0.0284, 0.4483, 0.7544], ["Se", "1a", 0.0881, 0.1226, 0.4451], ["Se", "1a", 0.0999, 0.441, 0.0961], ["Se", "1a", 0.1049, 0.7547, 0.4148], ["Se", "1a", 0.1142, 0.6822, 0.9538], ["Se", "1a", 0.1483, 0.9701, 0.847], ["Se", "1a", 0.203, 0.2917, 0.9548], ["Se", "1a", 0.2624, 0.0514, 0.2996], ["Se", "1a", 0.3133, 0.3774, 0.4082], ["Se", "1a", 0.3499, 0.6609, 0.2988], ["Se", "1a", 0.3607, 0.5882, 0.8394], ["Se", "1a", 0.3655, 0.905, 0.1588], ["Se", "1a", 0.3771, 0.2199, 0.8086], ["Se", "1a", 0.4335, 0.8928, 0.4969], ["Se", "1a", 0.4392, 0.5595, 0.0903], ["Se", "1a", 0.4598, 0.1572, 0.0615], ["Se", "1a", 0.4623, 0.646, 0.6496], ["Se", "1a", 0.4841, 0.1842, 0.6263], ["Se", "1a", 0.6057, 0.1536, 0.4384], ["Se", "1a", 0.6162, 0.6702, 0.4585], ["Se", "1a", 0.6216, 0.401, 0.8004], ["Se", "1a", 0.6353, 0.906, 0.8493], ["Se", "1a", 0.7002, 0.1072, 0.2735], ["Se", "1a", 0.7188, 0.4267, 0.1405], ["Se", "1a", 0.7257, 0.7312, 0.2748], ["Se", "1a", 0.7393, 0.6142, 0.9785], ["Se", "1a", 0.744, 0.9179, 0.1128], ["Se", "1a", 0.7626, 0.2372, 0.9776], ["Se", "1a", 0.8298, 0.4364, 0.4046], ["Se", "1a", 0.8407, 0.9422, 0.452], ["Se", "1a", 0.8476, 0.6747, 0.7956], ["Se", "1a", 0.8575, 0.1909, 0.8144], ["Se", "1a", 0.9782, 0.1636, 0.6282]]}}, "notes_on_the_results": {"notes": ["DFT reaches this structure both by itself and after a learned potential has taken the relaxation's first steps. No distortion of lower symmetry was looked for, except any that an order of spins or orbitals brings, so the crystal may be unstable against one.", "The crystal's relaxation began in space group P1 with 60 atoms in the primitive cell, and ended within 0.03 Å of the higher symmetry of space group P-1.", "Through its 9 Se, each Th shares a face with 1 Th, edges with 3 P, and corners with 1 Th and 3 P. Through their 3 Se, P1, P3, P5 and P6 each share an edge with 1 Th, and a corner with 1 Th. Through its 3 Se, P2 shares an edge with 1 Th, and corners with 2 Th. Through its 3 Se, P4 shares an edge with 1 Th. That count leaves out Rb.", "No other structure of this formula was found to lie lower.", "No moments survive from a start with parallel spins.", "The band gap is indirect, from the zone-boundary point k = (0, 0, 0.5) to a point near k = (0.25, −0.19, 0.24). At their nearest, the two edges' k-points lie 0.20 Å⁻¹ apart. The least direct gap lies at a point near k = (0.17, −0.17, 0.17). Here k is in the reciprocal axes of the conventional cell."], "on_the_method": {"known_error": "On compounds with a large volume per atom in our tests, it missed measured formation enthalpies by 0.06 eV per atom and volumes by 1.7% on average. Its competing phases and elements may have used any of our builds. Put on one zero, their energies agreed within 0.13 meV per atom in nine of ten, but about one magnetic run in fifty ended in another state."}}, "run_times": {"relaxation_and_ground_state": ["The learned potential PET-MAD, first guess at the structure, which DFT may not use (60 atoms): 32 s on 4 vCPUs (AMD EPYC).", "Our DFT code, r²SCAN+rVV10 single point (60 atoms, 9 k-points, spin-polarised): 86 s on 16 vCPUs (Intel Xeon).", "Our DFT code, r²SCAN+rVV10 single point (60 atoms, 9 k-points, spin-polarised): 6 s on one H100 GPU.", "Our DFT code, r²SCAN+rVV10 single point (60 atoms, 4 k-points): 61 s on 4 vCPUs (Intel Xeon Platinum 8375C).", "Our DFT code, r²SCAN+rVV10 relaxation (60 atoms, 9 k-points, 9 steps): 9 s on one H100 GPU.", "Our DFT code, r²SCAN+rVV10 relaxation, 2 runs (60 atoms): 42 s (4 k-points, 5 steps) and 1.9 min (24 k-points, 2 steps) on 16 vCPUs.", "Our DFT code, r²SCAN+rVV10 single point with band energies, 2 runs (60 atoms, 9 k-points): 93 s (bands at 23 k-points) and 2.0 min (bands at 41 k-points) on 16 vCPUs (AMD EPYC).", "Our DFT code, r²SCAN+rVV10 single point with band energies (60 atoms, 9 k-points, bands at 15 k-points): 5 s on one H100 GPU.", "Our DFT code, r²SCAN+rVV10+SOC single point with band energies (60 atoms, 4 k-points, bands at 14 k-points): 6.1 min on 16 vCPUs (Intel Xeon).", "Together these used 3.7 vCPU-hours and 20 s of an H100."]}}